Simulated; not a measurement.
{"formula": "La2IrTe", "space_group": "R3m", "property": "electric field gradients and quadrupole couplings", "method": {"name": "r²SCAN+rVV10", "program": "dft", "known_error": "These runs use's own PAW data, which differ from the ground state's."}, "notes": ["The gradients are for atoms at rest. Vzz is the tensor's principal value of largest size. A coupling is the size of eQVzz/h, for the isotope's tabulated quadrupole moment Q (Stone, IAEA, INDC(NDS)-0833, 2021). A site's number counts its element's sites in the structure's order.", "Spin–orbit coupling is left out, which can move the gradients at and beside Ir and Te. In our tests it moved some heavy elements' by next to nothing, and Bi's in Bi₂Se₃ by over half."], "caution": "Some of these results are doubtful; see the notes after them.", "structure": {"cell": {"a": 4.254, "c": 23.103}, "sites": [["La", "3a", 0, 0, 0], ["La", "3a", 0, 0, 0.1956], ["Ir", "3a", 0, 0, 0.5974], ["Te", "3a", 0, 0, 0.7646]], "relaxed_in": "r²SCAN+rVV10", "starting_structure": "a calculated one from the Alexandria database"}, "values": {"sites": {"La1": {"Vzz_1e21_V_per_m2": -5.89, "asymmetry": 0.0, "isotope": "139La", "quadrupole_coupling_size_MHz": 29.3, "highest_NQR_line_MHz": 6.29}, "La2": {"Vzz_1e21_V_per_m2": -5.2, "asymmetry": 0.0, "isotope": "139La", "quadrupole_coupling_size_MHz": 25.9, "highest_NQR_line_MHz": 5.55}, "Ir": {"Vzz_1e21_V_per_m2": -6.57, "asymmetry": 0.0, "Vzz_axis": "along c", "isotope": "191Ir", "quadrupole_coupling_size_MHz": 130, "highest_NQR_line_MHz": 64.9}, "Te": {"Vzz_1e21_V_per_m2": 9.4, "asymmetry": 0.0}}}, "ground_state": {"method": "r²SCAN+rVV10", "program": "dft", "energy_above_hull_meV_per_atom": 72, "magnetic_order": "none"}, "notes_on_the_results": {"notes": ["By Löwdin's projections in the DFT code, Ir's d orbitals hold 8.23 electrons, and dxy + dx²−y² − (dxz + dyz)/2 − dz² is −0.04, with z along the axis of Vzz. These counts move charge from anions to cations, so they compare only between sites with like neighbours, and to about 0.03 electron. A positive imbalance makes Vzz more positive, but uneven p orbitals, which aren't counted, often outweigh it.", "The gradient at Ir is less sure than the known error says.", "At La1, La2 and Te, a coarser mesh of k-points may change the gradient by up to a quarter, or by 0.04 × 10²¹ V/m² where it is small.", "The remaining notes are on the crystal's structure and ground state.", "Another structure of this formula, one from Alexandria in space group R-3m, lies 51 meV per atom below the crystal."]}, "run_times": {"this_property": ["r²SCAN+rVV10 single point with electric field gradients (4 atoms, 8,788 k-points): 4.3 min on 4 vCPUs (Intel Xeon).", "r²SCAN+rVV10 single point with electric field gradients on a coarser k-mesh as a check (4 atoms, 4,000 k-points): 2.7 min on 4 vCPUs (Intel Xeon).", "r²SCAN+rVV10 single point (4 atoms, 2,048 k-points): 77 s on 4 vCPUs (Intel Xeon).", "Together these used 33 vCPU-minutes."]}}